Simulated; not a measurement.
{"formula": "Ba2ScGaS5", "space_group": "Cmc2_1", "property": "effective masses", "method": {"name": "r²SCAN+rVV10 without spin–orbit coupling or phonons, as the bare bands' conductivity masses, averaged over each edge's carriers at 300 K", "program": "The DFT code and BoltzTraP2 26.3.1", "known_error": "In our tests against HSE06 with spin–orbit coupling, r²SCAN's mean masses were 8% off for the electrons of 12 semiconductors and 13% off for the holes of nine, which were mostly too light."}, "notes": ["A carrier's mass is the harmonic mean over directions.", "The distance to the next band is the least at one k-point, among the states within 0.1 eV of the edge.", "Coordinates of k are in the reciprocal axes of the conventional cell.", "The remaining notes are on the crystal's structure and ground state.", "The gap in r²SCAN+rVV10 is typically 20 to 30% too narrow, by our tests."], "structure": {"cell": {"a": 3.939, "b": 17.882, "c": 12.702}, "sites": [["Ba", "4a", 0, 0.1199, 0], ["Ba", "4a", 0, 0.1321, 0.3676], ["Sc", "4a", 0, 0.2083, 0.662], ["Ga", "4a", 0, 0.4392, 0.2514], ["S", "4a", 0, 0.0513, 0.6503], ["S", "4a", 0, 0.2945, 0.0319], ["S", "4a", 0, 0.3141, 0.304], ["S", "4a", 0, 0.3449, 0.6809], ["S", "4a", 0, 0.5002, 0.4036]], "relaxed_in": "r²SCAN+rVV10", "starting_structure": "a calculated one from the Alexandria database"}, "values": {"electron_mass_mₑ": 0.62, "electron_masses_by_direction_mₑ": {"along a": 0.33, "along c": 0.75, "along b": 1.9}, "electron_density_of_states_mass_mₑ": 0.77, "effective_density_of_conduction_states_at_300_K_per_cm3": 1.7e+19, "conduction_bottom_at": "zone-boundary point k = (0, 1, 0)", "distance_to_the_next_conduction_band_eV": 0.02, "hole_mass_mₑ": 1.9, "hole_masses_by_direction_mₑ": {"along b": 1.3, "along c": 2.4, "along a": 2.6}, "hole_density_of_states_mass_mₑ": 2.9, "effective_density_of_valence_states_at_300_K_per_cm3": 1.2e+20, "valence_top_at": "Γ", "distance_to_the_next_valence_band_eV": 0.0}, "ground_state": {"method": "r²SCAN+rVV10", "program": "dft", "energy_above_hull_meV_per_atom": 17, "magnetic_order": "none"}, "run_times": {"this_property": ["r²SCAN+rVV10 single point with band energies, 6 runs (18 atoms, 24 k-points): from 14 s (bands at 34 k-points) to 60 s (bands at 320 k-points) on 16 vCPUs (AMD EPYC), summing to 4.0 min.", "r²SCAN+rVV10 single point with band energies (18 atoms, 24 k-points, bands at 1 k-point): 20 s on 4 vCPUs (AMD EPYC).", "BoltzTraP2, band interpolation and Boltzmann transport (18 atoms, 12 bands, 486 irreducible k-points): 12 s on 4 vCPUs (AMD EPYC).", "Together these used 65 vCPU-minutes."]}}